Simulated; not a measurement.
{"material": "amorphous Co₆₉Nb₁₇W₁₄", "nominal_atomic_percent": {"Co": 69.0, "Nb": 17.0, "W": 14.0}, "how_its_cells_were_made": "The learned potential PET-OMat-S 1.0 cooled 4 melts of about 100 atoms (starting temperature 2000 to 2300 K) at 16 to 18 K/ps, with its pressure corrected to DFT's, to 45% of their starting temperature, and then to 300 K in a few ps. VASP, in r²SCAN at one k-point, with collinear spin from a ferromagnetic start, then relaxed each glass's atoms and volume at 0 K. So fast a quench leaves more disorder than a real glass has, and the composition may really crystallise or unmix.", "cell": "Number 2 of 4. One cell's values scatter about the glass's.", "atoms_in_the_cell": {"Co": 69, "Nb": 17, "W": 14}, "structure": {"method": "A learned potential's quench, relaxed in r²SCAN by VASP.", "cubic_cell_side_angstrom": 10.827, "positions_angstrom": {"Co": [[4.33, 1.11, 2.98], [1.79, 4.31, 0.23], [5.27, 7.94, 6.65], [10.81, 1.38, 2.57], [9.32, 2.87, 6.13], [0.75, 0.79, 8.89], [7.87, 7.42, 5.95], [3.8, 4.19, 9.52], [6.24, 3.59, 9.54], [9.95, 9.14, 5.03], [3.36, 5.28, 2.36], [10.08, 3.88, 1.55], [2.88, 3.28, 6.38], [1.55, 9.66, 4.42], [6.63, 6.1, 4.23], [6.55, 0.32, 1.64], [8.43, 10.12, 0.31], [2.12, 7.64, 5.53], [1.84, 5.6, 9.04], [3.82, 8.78, 0.58], [0.72, 3.08, 4.7], [5.88, 7.29, 0.01], [4.48, 0.53, 0.5], [7.86, 1.26, 5.17], [5.05, 7.06, 2.29], [5.6, 4.6, 2.81], [7.01, 7.83, 8.3], [9.41, 8.71, 7.19], [9.19, 2.81, 3.72], [2.31, 1.7, 10.75], [5.26, 3.76, 7.33], [7.85, 10.0, 8.69], [3.07, 8.74, 7.41], [2.1, 8.0, 9.6], [7.7, 4.17, 1.07], [3.58, 3.14, 3.82], [6.2, 2.5, 0.78], [6.27, 5.81, 6.49], [4.47, 8.08, 9.09], [9.34, 6.05, 1.14], [8.75, 5.26, 5.46], [5.0, 9.58, 2.4], [0.52, 7.58, 3.55], [10.46, 5.11, 3.7], [0.0, 9.83, 2.82], [7.11, 8.67, 1.7], [0.04, 2.47, 10.67], [6.79, 1.05, 9.98], [0.05, 7.06, 10.3], [7.65, 5.62, 10.03], [6.01, 0.01, 4.12], [8.29, 7.82, 10.36], [1.35, 8.56, 0.95], [0.79, 1.79, 6.68], [6.16, 8.38, 4.1], [4.37, 6.77, 4.75], [8.39, 3.06, 10.0], [2.99, 0.72, 7.26], [4.82, 4.45, 5.11], [7.16, 6.36, 1.73], [5.47, 5.01, 0.5], [9.81, 8.43, 1.28], [7.05, 3.65, 5.44], [10.44, 6.87, 5.6], [9.24, 0.9, 9.57], [9.22, 6.63, 8.22], [9.51, 0.36, 7.2], [10.03, 2.65, 8.28], [8.17, 4.75, 3.18]], "Nb": [[2.86, 8.01, 2.95], [8.7, 1.68, 1.25], [10.28, 4.82, 9.75], [6.59, 2.35, 3.34], [4.47, 1.87, 8.97], [2.76, 10.3, 9.63], [3.97, 3.05, 1.13], [1.04, 9.99, 6.81], [7.26, 9.91, 6.08], [2.06, 5.35, 4.55], [8.33, 10.35, 3.22], [8.82, 7.38, 3.47], [7.32, 1.77, 7.63], [2.37, 1.1, 4.69], [10.35, 9.3, 9.36], [0.26, 4.62, 6.8], [1.5, 3.14, 2.37]], "W": [[0.8, 7.24, 7.67], [2.52, 10.72, 1.89], [5.21, 10.26, 7.83], [5.07, 1.57, 5.87], [5.98, 9.63, 10.38], [3.35, 6.38, 0.14], [10.29, 0.79, 4.84], [0.26, 0.07, 0.55], [1.74, 3.1, 8.67], [5.39, 5.86, 8.82], [3.38, 5.74, 7.07], [4.06, 9.7, 5.28], [0.92, 6.07, 1.72], [8.01, 4.53, 7.79]]}}, "density": {"method": "The volume that VASP's r²SCAN gave after the learned potential's quench.", "known_error": "Against 31 measured amorphous metals it was 3% high on average, and its root-mean-square error in a change was 9%.", "g_per_cm3": 10.8}}